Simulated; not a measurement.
{"formula": "Zr2Mo4Ga3C3", "space_group": "C2/c", "property": "Bader charges", "method": {"name": "r²SCAN, with Bader's analysis of the density", "program": "our DFT code", "known_error": "In our tests on over 100 crystals, our DFT code's and VASP's mean charges of an element differed by 0.01 e in the median, and by about 0.3 e at most, in perchlorates, where our DFT code's match a calculation with all the electrons."}, "notes": ["A Bader charge is not an oxidation state: in a salt it's usually smaller, and in an alloy it also counts how the atoms share the space.", "Our own script averages the atoms' charges, and gives any maximum of the density on a bond between two like atoms of a non-metal or metalloid to those atoms.", "Electrons between the atoms, as in an electride, count as an atom's unless the density has a maximum there."], "structure": {"cell": {"a": 9.376, "b": 5.434, "c": 13.683, "beta": 103.81}, "sites": [["Zr", "8f", 0.0442, 0.0822, 0.8896], ["Mo", "8f", 0.1106, 0.4136, 0.0794], ["Mo", "8f", 0.224, 0.4192, 0.4206], ["Ga", "4e", 0, 0.4574, 0.25], ["Ga", "8f", 0.228, 0.1415, 0.2498], ["C", "4c", 0.25, 0.25, 0], ["C", "8f", 0.0823, 0.2456, 0.5001]], "relaxed_in": "r²SCAN", "starting_structure": "a calculated one from the Open Quantum Materials Database"}, "values": {"mean_charges_e": {"Zr": 1.65, "Mo": 0.79, "Ga": -0.53, "C": -1.63}, "mean_basin_volumes_Å3": {"Zr": 14.1, "Mo": 14.1, "Ga": 17.9, "C": 10.3}}, "ground_state": {"method": "r²SCAN", "program": "our DFT code", "energy_above_hull_meV_per_atom": 0, "magnetic_order": "none"}, "run_times": {"this_property": ["Our DFT code, r²SCAN single point with Bader charges (24 atoms, 300 k-points): 45 s on 16 vCPUs (AMD EPYC)."]}}